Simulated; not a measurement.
{"step": "Al(N(CH3)2)Cl* → AlCl* + N(CH3)2*", "face": "NiAl(100)", "about": "Part of a network of reactions for the thermal atomic layer deposition of NiAl on itself. The slab was cut from the crystal at rev-vdW-DF2's lattice (a = 2.881 Å), and is 8.6 Å thick, with its lowest 57% of atoms held and Al outermost. In rev-vdW-DF2 its surface energy is 26% above that of the lowest face that was tried, (110), at chemical potentials midway between those of the film's equilibria with its two neighbouring solids. In rev-vdW-DF2's tests of this slab with Cl, CO and an adatom, a finer k-mesh than the energies' moved an energy of adsorption by up to 0.02 eV (1.4%), a wider cell (where the site was the same) by 0.007 eV (0.4%), and more held layers by 0.03 eV (1.9%), where the percentages are of those energies' mean size.", "method": "Plane-wave PAW DFT in our DFT code. rev-vdW-DF2 made the structures and vibrations, from starts that learned potentials proposed, and r²SCAN+rVV10, optB88-vdW and RPBE are single points on those structures. optB88-vdW is close kin to rev-vdW-DF2, so their agreement shows little, and RPBE has no dispersion, so it binds large fragments too weakly. A star marks what is adsorbed. Each fragment is alone in its cell on a clean face, where a film that grows is crowded and rough. Energies are electronic, with no zero-point energy unless they say so. The slab is Al48Ni36, with its lowest 48 atoms held, in a cell of 1.00 nm² by 25 Å, with a dipole correction. Its k-mesh is 2×2 shifted for structures and 3×3 shifted for energies, which are extrapolated from a Gaussian smearing of 0.2 eV. Each energy had a search for lower electronic states. rev-vdW-DF2's also tested for a magnet, and the other methods have spin only where it found one. Wavenumbers are with the slab held still, so by the reduced mass the stretch of a bond to one of its atoms is too low, by up to about half where that atom is much the lighter. Reactants and products are each at their lowest found, and apart, from runs that aren't among those timed here. Atoms count as bonded within 1.22 times the sum of their covalent radii plus 0.1 Å, and hollows of different stacking aren't told apart.", "search": "The learned potential PET-MAD began 18 scans and 40 guesses with the bonds half made, and refined the lowest, which it also tried at 24 other places. Another learned potential climbed from 32 copies of the lowest tops. DFT tried 2 of the lowest paths, and a lower one may exist. Moves between sites and conformers are taken to be faster than the step. One calculator jumped between all these structures, which is the likely cause of any warning on its trajectory's energy.", "known_errors": ["Against 15 barriers of small molecules on Ru, Rh, Ir and NiAl, derived from measurements (three are those of functionals that match molecular beams, one of them RPBE), the mean absolute error was 0.41 eV (46% of the mean size) in rev-vdW-DF2, 0.50 (55%) in r²SCAN+rVV10, 0.35 (39%) in optB88-vdW and 0.16 (18%) in RPBE. On average rev-vdW-DF2 put the 7 from the gas 0.56 eV (77%) too low, the 5 splittings on the surface 0.29 eV (31%) too low and the 3 recombinations 0.28 eV (22%) too high. In rev-vdW-DF2, 29 differences between them of over 0.2 eV (0.87 on average) were 58% off, and 86% had the right sign. So rev-vdW-DF2 missed our pass mark (0.2 eV and 25%, with differences under 50% off and 85% right in sign). RPBE met it. Trends between faces are barely tested. No measured case had a halogen, a precursor or a large ligand, or was on Mo or a silicide.", "In all 26 whole reactions that were checked against tabulated enthalpies (of metal halides, carbonyls and RuO₄), all four methods put the way from the gaseous precursor to the film too far uphill, by a mean 1.6 to 1.9 eV a molecule (47% to 57% of the mean size). Their spread doesn't show this error, and how it's shared among the steps is unknown.", "A random 162 steps were searched again on PET-MAD alone, about three times as hard and from another seed. In rev-vdW-DF2 its top was over 0.1 eV lower (about 14% of a typical barrier) in 24, and that much higher in 11. Only 10 of the lower ones were converged saddles that lead to the products, and those were at most 0.5 eV lower.", "As a test of the program alone, VASP made r²SCAN+rVV10 single points on the same structures for 1099 steps of smaller fragments without spin. Its barriers differed from our DFT code's by a mean 0.004 eV (0.6% of their mean size), and by at most 0.03."], "outcome": "The top is a saddle that was converged on DFT's forces, with a negative curvature along its mode. DFT relaxations from its two sides gave the structures before and after it. Those could stop at 0.05 eV/Å, so either may be a shelf and no true minimum.", "top_above_the_reactants_eV": {"rev-vdW-DF2": 0.85, "r²SCAN+rVV10": 1.02, "optB88-vdW": 0.81, "RPBE": 0.78, "range": "0.24 eV, 28% of their mean size (0.21 eV without RPBE)"}, "reaction_energy_eV": {"rev-vdW-DF2": -0.14, "r²SCAN+rVV10": -0.13, "optB88-vdW": -0.14, "RPBE": -0.3, "range": "0.17 eV, 96% of their mean size (0.01 eV without RPBE)", "signs": "agree"}, "rates": {"about": "By transition-state theory, at kT/h over the highest in free energy of the top and the two sides, with no tunnelling, diffusion or count of equivalent paths. Where two fragments meet, a constant is per site, and is to be multiplied by both coverages. The adsorbate's atoms vibrate harmonically on a rigid slab, with imaginary modes and those under 50 cm⁻¹ raised to that, which understates the entropy of what is loosely bound.", "°C": [200, 300, 400], "forward": {"rev-vdW-DF2_zero_point_change_to_the_top_eV": -0.06, "rev-vdW-DF2_prefactor_over_the_top_at_300_°C_per_s": "2.1e+13", "log10_rate_constant_per_s": {"rev-vdW-DF2": [4.9, 6.4, 7.5], "r²SCAN+rVV10": [3.1, 4.9, 6.2], "optB88-vdW": [5.3, 6.7, 7.8], "RPBE": [5.7, 7.1, 8.0], "range": [2.6, 2.2, 1.8], "range_without_RPBE": [2.2, 1.8, 1.6]}}, "backward": {"rev-vdW-DF2_zero_point_change_to_the_top_eV": -0.04, "rev-vdW-DF2_prefactor_over_the_top_at_300_°C_per_s": "1.2e+13", "log10_rate_constant_per_s": {"rev-vdW-DF2": [2.9, 4.7, 6.0], "r²SCAN+rVV10": [1.2, 3.3, 4.8], "optB88-vdW": [3.3, 5.0, 6.2], "RPBE": [2.0, 4.0, 5.4], "range": [2.1, 1.7, 1.4], "range_without_RPBE": [2.1, 1.7, 1.4]}}}, "in_rev-vdW-DF2": {"apart": {"Al(N(CH3)2)Cl*": "Al to 4 Al; N to 1 Al", "AlCl*": "Al to 4 Al", "N(CH3)2*": "N to 2 Al"}, "along_the_path": {"before": {"eV_against_the_top_on_the_structures_mesh": -0.84, "parting_Al1–N6_Å": 1.99, "bonded": "Al to 4 Al; N to 1 Al"}, "top": {"eV_against_the_top_on_the_structures_mesh": 0.0, "parting_Al1–N6_Å": 2.99, "bonded": "Al to 2 Al; N to 1 Al"}, "after": {"eV_against_the_top_on_the_structures_mesh": -0.7, "parting_Al1–N6_Å": 3.71, "bonded": "Al to 4 Al; N to 2 Al"}}, "at_the_top": {"bonds_to_the_slab_Å": {"Al1–Al(s)": [2.52, 2.59], "N6–Al(s)": [1.89]}, "own_bonds_Å": {"C2–N6": 1.46, "N6–C7": 1.46, "Al1–Cl11": 2.13}, "bader_charge_e": -1.15, "bader_charges_e": {"Al1": 0.47, "C2": 0.31, "N6": -1.36, "C7": 0.33, "Cl11": -0.82}, "work_function_eV": {"clean": 4.22, "with_it": 4.62}, "largest_move_of_a_slab_atom_Å": 0.23, "wavenumbers_cm-1": "141i 46 55 75 88 119 164 186 193 222 251 272 288 499 518 912 1026 1066 1106 1114 1199 1378 1384 1405 1421 1431 1447 2815 2845 2854 2916 2939 2950", "structure_Å": "Al1 0.00 0.00 2.07; C2 3.51 0.38 2.89; H3 2.97 0.47 3.85; H4 3.45 1.36 2.38; H5 4.58 0.18 3.12; N6 2.92 -0.67 2.06; C7 2.86 -1.91 2.82; H8 2.29 -2.69 2.27; H9 3.87 -2.34 3.02; H10 2.35 -1.76 3.79; Cl11 -0.11 0.14 4.19; Al(s) 0.97 0.99 -0.04; Al(s) -0.61 -1.53 0.07; Al(s) 3.31 -0.71 0.21"}}, "run_times": ["a search for a fragment's poses with the learned potential PET-MAD (95 atoms): 714 s on 16 vCPUs (AMD EPYC).", "a search for a step's saddles with the learned potential PET-MAD (95 atoms): 634 s on 16 vCPUs (AMD EPYC).", "rev-vdW-DF2 search for a saddle and its ends in our DFT code, with the learned potential PET-MAD choosing the steps (95 atoms): 577 s on 16 vCPUs (AMD EPYC).", "rev-vdW-DF2 relaxation of a slab in our DFT code (84 atoms): 53 s on 16 vCPUs (Intel Xeon).", "rev-vdW-DF2 single point on a slab in our DFT code, with a search for lower electronic states, 3 runs (84 to 95 atoms): 25 to 516 s each on 16 vCPUs (AMD EPYC, Intel Xeon).", "r²SCAN+rVV10 single point on a slab in our DFT code, with a search for lower electronic states, 2 runs (84 to 95 atoms): 214 to 300 s each on 16 vCPUs (Intel Xeon).", "optB88-vdW single point on a slab in our DFT code, with a search for lower electronic states, 2 runs (84 to 95 atoms): 37 to 158 s each on 16 vCPUs (AMD EPYC, Intel Xeon).", "RPBE single point on a slab in our DFT code, with a search for lower electronic states, 2 runs (84 to 95 atoms): 34 to 58 s each on 16 vCPUs (AMD EPYC, Intel Xeon).", "searches for saddles and their ends with a learned potential, and not DFT (95 atoms): 17 s on one shared H100.", "rev-vdW-DF2 force constants of an adsorbate by finite differences in our DFT code, 2 runs (95 atoms): 566 to 1,001 s each on 16 vCPUs (AMD EPYC, Intel Xeon)."]}